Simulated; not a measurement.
{"material": "amorphous B₀.₉Al₀.₁O₁.₅ on GaN", "family": "amorphous insulators on GaN and silicon carbide", "design": {"channel": "GaN", "host": "B", "guest": "Al", "share": 0.1, "nitrogen": 0}, "what": "one cell of amorphous B₀.₉Al₀.₁O₁.₅", "formula": "Al5B47O78", "method": "Quenched from the melt with the learned potential PET-MAD, which also gave the vibrations, and relaxed with its cell in r²SCAN (our DFT code). The gap with vibrations is from one snapshot, so its difference from the gap at rest is noisy. A gap is at Γ. It passes over one filled level for every 20 anions, and up to as many empty ones that are spread over fewer than ten atoms. The optical permittivity is from r²SCAN in VASP.", "check_against_measurements": {"summary": "Barriers for holes were compared with 18 photoemission values from three groups, mostly of simple oxides on GaN. A change of insulator within one group's values was 0.63 eV off, against 1.03 eV for predicting no change, but among the metal oxides alone it was hardly better than predicting no change. Barriers for electrons failed the same check (1.6 eV off, no better than no change), and oxynitrides, the interface's own dipole and the other properties are unchecked.", "properties": {"barrier for holes": {"bar": "missed, with an error in a change of 0.63 eV, where 0.5 was allowed and predicting no change gives 1.03", "least_change_taken_as_resolved": "0.65 eV"}}, "failed": {"barrier for electrons": "an error in a change of 1.63 eV, against a bar of 0.50 and 1.60 for predicting no change"}}, "known_limit": "Against 12 measured cases on GaN and SiC, ten of this method's conduction edges were within about 0.8 eV, as often high as low. MgO's was about 3 eV too low, and that of an oxide of Al and Ti 1.5 eV too high. So a change in the barrier for electrons between insulators was no better than predicting none.", "caveats": ["By our own rule, a cell is partly crystallised if its cations' strongest Bragg peak is over half a perfect crystal's. Glassy ones have 0.15 to 0.4 of it, and some lie between.", "The hybrid's gaps of these glasses can miss those of real films by about 2 eV either way. Silica's is 9.9 eV against a measured 8.9 (Afanas'ev and Stesmans, 2000), and MgO's barriers on GaN are 2.3 eV for holes and 0.1 for electrons, against a measured 1.2 and 2.8 (Supardan and colleagues, 2019)."], "quench_ps": 14.4, "partly_crystallised": false, "density_g_cm3": 1.655, "optical_permittivity_zz": 1.962, "gap_ev": {"r2scan": 5.95, "hse06": 7.053, "dielectric_dependent_pbe0": 10.436, "dielectric_dependent_pbe0_with_vibrations": 9.969}, "cations": {"Al": {"anions_around": 4.0, "median_bond_angstrom": 1.723}, "B": {"anions_around": 3.0, "median_bond_angstrom": 1.367}}, "largest_force_left_ev_angstrom": 0.055, "structure_from_learned_potential": {"lattice_angstrom": [[12.302, 0.0, 0.0], [0.0, 12.302, 0.0], [0.0, 0.0, 12.302]], "sites_fractional": [["B", 0.5257, 0.7774, 0.0653], ["B", 0.096, 0.6028, 0.8545], ["B", 0.8197, 0.2448, 0.9403], ["O", 0.378, 0.0874, 0.7703], ["O", 0.6622, 0.1695, 0.3758], ["B", 0.4051, 0.8327, 0.9162], ["Al", 0.1195, 0.3723, 0.0967], ["O", 0.9997, 0.1433, 0.2984], ["B", 0.3026, 0.6917, 0.3312], ["O", 0.9758, 0.3907, 0.4914], ["O", 0.4588, 0.0848, 0.2497], ["B", 0.3669, 0.0238, 0.2712], ["O", 0.6662, 0.0204, 0.9654], ["O", 0.3347, 0.429, 0.8808], ["B", 0.0135, 0.5717, 0.1569], ["O", 0.0099, 0.9181, 0.0856], ["B", 0.7058, 0.7046, 0.0522], ["O", 0.297, 0.8041, 0.9191], ["O", 0.7004, 0.3125, 0.708], ["O", 0.8682, 0.8116, 0.4367], ["O", 0.0406, 0.23, 0.8119], ["O", 0.8774, 0.3247, 0.6429], ["B", 0.2498, 0.7044, 0.9144], ["B", 0.6672, 0.2273, 0.2815], ["B", 0.0396, 0.8588, 0.6582], ["O", 0.963, 0.7858, 0.6816], ["O", 0.4133, 0.2653, 0.8393], ["B", 0.6191, 0.734, 0.4115], ["O", 0.9627, 0.9673, 0.3618], ["B", 0.8086, 0.5508, 0.1447], ["O", 0.2222, 0.2771, 0.8302], ["O", 0.8075, 0.9917, 0.4652], ["B", 0.2413, 0.0709, 0.1248], ["O", 0.6755, 0.0944, 0.5524], ["O", 0.0923, 0.322, 0.97], ["O", 0.1396, 0.6978, 0.898], ["B", 0.2687, 0.5164, 0.8821], ["O", 0.0619, 0.2822, 0.6254], ["O", 0.7893, 0.6365, 0.077], ["O", 0.1981, 0.6771, 0.281], ["O", 0.7378, 0.2724, 0.521], ["O", 0.8039, 0.1392, 0.9099], ["B", 0.3351, 0.7074, 0.5406], ["B", 0.9717, 0.3318, 0.5845], ["O", 0.842, 0.9924, 0.0354], ["O", 0.3792, 0.9301, 0.3243], ["B", 0.9963, 0.0712, 0.3835], ["B", 0.6918, 0.1803, 0.4815], ["B", 0.8076, 0.5881, 0.5433], ["B", 0.1308, 0.7304, 0.2], ["Al", 0.4727, 0.8352, 0.276], ["Al", 0.136, 0.6295, 0.4109], ["B", 0.3748, 0.9775, 0.779], ["O", 0.1628, 0.5125, 0.8468], ["O", 0.018, 0.9365, 0.579], ["O", 0.4138, 0.2553, 0.1635], ["O", 0.7786, 0.6951, 0.8196], ["O", 0.1859, 0.9929, 0.0684], ["O", 0.6888, 0.4772, 0.8064], ["O", 0.6634, 0.4444, 0.3518], ["B", 0.9593, 0.2141, 0.0831], ["O", 0.7666, 0.8859, 0.8199], ["O", 0.1648, 0.8255, 0.1599], ["B", 0.3088, 0.255, 0.1288], ["B", 0.8829, 0.9206, 0.4254], ["O", 0.0185, 0.2774, 0.1641], ["O", 0.7301, 0.4807, 0.176], ["O", 0.9922, 0.1099, 0.0735], ["B", 0.0515, 0.204, 0.7053], ["B", 0.1192, 0.9127, 0.1045], ["O", 0.0731, 0.3227, 0.339], ["B", 0.1191, 0.2813, 0.8732], ["B", 0.7386, 0.0041, 0.5516], ["O", 0.6304, 0.0151, 0.7732], ["O", 0.5275, 0.1272, 0.8905], ["O", 0.1404, 0.8617, 0.7068], ["O", 0.6213, 0.7362, 0.5249], ["O", 0.8785, 0.2678, 0.0339], ["B", 0.676, 0.5396, 0.4058], ["O", 0.7276, 0.7888, 0.9805], ["B", 0.772, 0.0504, 0.9718], ["O", 0.5887, 0.819, 0.3533], ["B", 0.3201, 0.3233, 0.8499], ["B", 0.4848, 0.1819, 0.2046], ["O", 0.9943, 0.5987, 0.817], ["B", 0.9479, 0.0081, 0.0626], ["B", 0.6061, 0.0521, 0.8764], ["O", 0.7438, 0.9347, 0.6381], ["O", 0.487, 0.7737, 0.9603], ["B", 0.7117, 0.9459, 0.7435], ["O", 0.5914, 0.2142, 0.2028], ["O", 0.2655, 0.056, 0.2332], ["B", 0.7699, 0.3025, 0.6235], ["Al", 0.6941, 0.5985, 0.7423], ["O", 0.5762, 0.6545, 0.6916], ["B", 0.2442, 0.8485, 0.6728], ["O", 0.4293, 0.9265, 0.8618], ["B", 0.7553, 0.7917, 0.8761], ["O", 0.2472, 0.343, 0.1435], ["O", 0.9122, 0.5325, 0.1809], ["O", 0.3954, 0.7132, 0.2908], ["O", 0.4392, 0.6835, 0.5543], ["B", 0.7215, 0.3732, 0.8015], ["O", 0.3123, 0.6126, 0.9179], ["O", 0.2678, 0.1643, 0.0726], ["B", 0.0322, 0.0462, 0.5803], ["O", 0.4866, 0.8485, 0.1367], ["O", 0.0919, 0.5074, 0.1192], ["O", 0.0434, 0.7267, 0.4418], ["O", 0.7194, 0.5313, 0.5096], ["O", 0.0258, 0.1051, 0.4853], ["B", 0.029, 0.2463, 0.2749], ["O", 0.7764, 0.331, 0.8888], ["O", 0.0358, 0.6805, 0.1797], ["O", 0.0468, 0.0963, 0.6777], ["Al", 0.906, 0.6767, 0.7449], ["O", 0.2644, 0.761, 0.6045], ["O", 0.2788, 0.665, 0.4439], ["B", 0.9344, 0.7244, 0.4521], ["O", 0.8844, 0.6264, 0.4748], ["B", 0.5467, 0.6928, 0.5939], ["O", 0.605, 0.7011, 0.0946], ["O", 0.6476, 0.6364, 0.3618], ["B", 0.056, 0.4031, 0.415], ["O", 0.3257, 0.9167, 0.6997], ["O", 0.8173, 0.5998, 0.6547], ["B", 0.4386, 0.1584, 0.8323], ["B", 0.7154, 0.4099, 0.2596], ["O", 0.7466, 0.3033, 0.2576], ["O", 0.1152, 0.4945, 0.4093]]}, "structure_after_r2scan": {"lattice_angstrom": [[12.178, 0.028, -0.183], [0.028, 12.455, 0.35], [-0.183, 0.35, 12.519]], "sites_fractional": [["B", 0.5371, 0.7526, 0.0666], ["B", 0.0986, 0.5865, 0.8289], ["B", 0.8157, 0.2527, 0.9491], ["O", 0.3763, 0.0596, 0.7631], ["O", 0.6414, 0.1879, 0.3975], ["B", 0.4145, 0.8044, 0.916], ["Al", 0.1311, 0.3709, 0.0896], ["O", 0.9885, 0.1678, 0.3097], ["B", 0.3026, 0.6877, 0.337], ["O", 0.9701, 0.3957, 0.4838], ["O", 0.4628, 0.0522, 0.2339], ["B", 0.3642, 0.0012, 0.2563], ["O", 0.6664, 0.0165, 0.9727], ["O", 0.34, 0.4133, 0.8192], ["B", 0.0347, 0.5664, 0.1455], ["O", 0.016, 0.9272, 0.0903], ["B", 0.7262, 0.6942, 0.0577], ["O", 0.3071, 0.7712, 0.9138], ["O", 0.7009, 0.328, 0.7156], ["O", 0.86, 0.8302, 0.4457], ["O", 0.0301, 0.2401, 0.8155], ["O", 0.8727, 0.3512, 0.6409], ["B", 0.2603, 0.6775, 0.8871], ["B", 0.6583, 0.2266, 0.2951], ["B", 0.0398, 0.8727, 0.6605], ["O", 0.9718, 0.7919, 0.6842], ["O", 0.4062, 0.2416, 0.8038], ["B", 0.6137, 0.7288, 0.4123], ["O", 0.9452, 0.9933, 0.3743], ["B", 0.8333, 0.546, 0.1607], ["O", 0.2181, 0.2622, 0.8337], ["O", 0.7899, 0.0029, 0.4757], ["B", 0.2463, 0.0707, 0.114], ["O", 0.6725, 0.1071, 0.5711], ["O", 0.0981, 0.3214, 0.9685], ["O", 0.1481, 0.6734, 0.8755], ["B", 0.2748, 0.4994, 0.8315], ["O", 0.0541, 0.293, 0.6302], ["O", 0.8129, 0.6282, 0.0854], ["O", 0.1972, 0.685, 0.2826], ["O", 0.728, 0.2852, 0.5342], ["O", 0.7896, 0.151, 0.9228], ["B", 0.324, 0.7147, 0.5413], ["B", 0.9658, 0.3464, 0.5828], ["O", 0.8443, 0.0051, 0.0499], ["O", 0.3689, 0.9033, 0.3049], ["B", 0.9786, 0.0949, 0.3952], ["B", 0.6805, 0.1952, 0.4998], ["B", 0.8015, 0.6012, 0.5458], ["B", 0.1407, 0.7313, 0.1877], ["Al", 0.4708, 0.8147, 0.2675], ["Al", 0.1262, 0.6425, 0.4077], ["B", 0.382, 0.9509, 0.7796], ["O", 0.1636, 0.4982, 0.8095], ["O", 0.0047, 0.9559, 0.5896], ["O", 0.419, 0.2372, 0.1821], ["O", 0.7837, 0.7037, 0.8194], ["O", 0.1932, 0.9967, 0.0548], ["O", 0.6908, 0.4894, 0.8056], ["O", 0.6618, 0.4428, 0.3652], ["B", 0.9646, 0.2193, 0.0912], ["O", 0.7765, 0.8918, 0.8325], ["O", 0.1753, 0.8267, 0.1475], ["B", 0.3178, 0.2466, 0.1329], ["B", 0.8686, 0.939, 0.4356], ["O", 0.0269, 0.2845, 0.1641], ["O", 0.7528, 0.4884, 0.2066], ["O", 0.9997, 0.1165, 0.0887], ["B", 0.0359, 0.2159, 0.7113], ["B", 0.1279, 0.9173, 0.0971], ["O", 0.0686, 0.346, 0.3323], ["B", 0.1165, 0.2797, 0.8748], ["B", 0.7316, 0.0151, 0.5654], ["O", 0.6299, 0.0125, 0.783], ["O", 0.5152, 0.1099, 0.8911], ["O", 0.1466, 0.8793, 0.7003], ["O", 0.6177, 0.7305, 0.5234], ["O", 0.8801, 0.2701, 0.04], ["B", 0.6732, 0.5368, 0.4144], ["O", 0.7451, 0.7794, 0.9849], ["B", 0.7685, 0.0578, 0.984], ["O", 0.5864, 0.8146, 0.3502], ["B", 0.3184, 0.3055, 0.8191], ["B", 0.4911, 0.1558, 0.209], ["O", 0.9924, 0.589, 0.7991], ["B", 0.9527, 0.0181, 0.0739], ["B", 0.6027, 0.0443, 0.8831], ["O", 0.7436, 0.9427, 0.6515], ["O", 0.4991, 0.7457, 0.9624], ["B", 0.7154, 0.9501, 0.7554], ["O", 0.5997, 0.1845, 0.2142], ["O", 0.2646, 0.0479, 0.2225], ["B", 0.7651, 0.3211, 0.63], ["Al", 0.6924, 0.6138, 0.7457], ["O", 0.5708, 0.6711, 0.6968], ["B", 0.2451, 0.8446, 0.6693], ["O", 0.4353, 0.9035, 0.8677], ["B", 0.7671, 0.7926, 0.8818], ["O", 0.2574, 0.3347, 0.1435], ["O", 0.9406, 0.5229, 0.1882], ["O", 0.3994, 0.693, 0.3008], ["O", 0.4305, 0.7013, 0.559], ["B", 0.7229, 0.3863, 0.8053], ["O", 0.3241, 0.591, 0.8653], ["O", 0.2787, 0.1656, 0.068], ["B", 0.0111, 0.0647, 0.5909], ["O", 0.4878, 0.8173, 0.1315], ["O", 0.1083, 0.5061, 0.1001], ["O", 0.0332, 0.7399, 0.4294], ["O", 0.7235, 0.5309, 0.5153], ["O", 0.0023, 0.1265, 0.4962], ["B", 0.027, 0.2652, 0.2773], ["O", 0.7768, 0.3417, 0.8949], ["O", 0.0535, 0.6758, 0.1553], ["O", 0.0195, 0.1109, 0.6869], ["Al", 0.9062, 0.6842, 0.7404], ["O", 0.2468, 0.7629, 0.598], ["O", 0.2714, 0.6704, 0.4475], ["B", 0.9252, 0.7409, 0.4512], ["O", 0.8751, 0.6439, 0.4768], ["B", 0.5404, 0.7021, 0.5958], ["O", 0.6261, 0.6869, 0.1], ["O", 0.6371, 0.6315, 0.3682], ["B", 0.0497, 0.4167, 0.4108], ["O", 0.3413, 0.8859, 0.7029], ["O", 0.8082, 0.6212, 0.6531], ["B", 0.4313, 0.1357, 0.8191], ["B", 0.7177, 0.412, 0.2791], ["O", 0.7333, 0.3052, 0.266], ["O", 0.1068, 0.509, 0.411]]}, "run_times": ["r²SCAN and HSE06 on the channel's crystal in our DFT code (4 atoms): 11 s on 16 vCPUs (Intel Xeon).", "melt, quench and vibrations of the glass with PET-MAD, 6 runs (130 atoms): 1,109 to 1,446 s each on 4 vCPUs (Intel Xeon).", "r²SCAN relaxation of the glass in our DFT code, 6 runs (130 atoms): 233 to 2,054 s each on 16 vCPUs (AMD EPYC, Intel Xeon).", "levels of the glass in our DFT code, once with HSE06 and twice with dielectric-dependent PBE0, 6 runs (130 atoms): 219 to 491 s each on 16 vCPUs (AMD EPYC, Intel Xeon).", "melt and quench of the insulator on the channel with PET-MAD, 10 runs (312 atoms): 890 to 2,368 s each on 16 vCPUs (AMD EPYC, Intel Xeon).", "r²SCAN relaxation of the stack in our DFT code, 10 runs (402 atoms): 534 to 1,299 s each on 16 vCPUs (AMD EPYC, Intel Xeon)."]}